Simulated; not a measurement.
{"formula": "SrAg2Si2", "space_group": "I4/mmm", "property": "vacancy", "of": {"defect": "Sr vacancy", "charge": 0}, "method": {"name": "r²SCAN supercell, relaxed in a fixed cell", "program": "dft", "known_error": "In 25 pure metals the vacancy's energy was 0.3 eV from the measured one on average and up to 1.1 eV off; no alloy or metallic compound was checked, and of magnetic compounds only two oxides, whose O vacancies were 0.3 and 0.9 eV too high."}, "notes": ["It is in a supercell of 50 atoms that repeats every 9.8 Å.", "In the compound the chemical potential of Sr is at most its element's, and wherever it is lower, the vacancy costs less by as much."], "values": {"formation_energy_with_its_atom_put_in_its_element_eV": 4.02, "the_same_with_no_atom_moved_eV": 4.07, "element_as": "fcc Sr (space group Fm-3m, ferromagnetic in r²SCAN, unlike the real metal; the moments lower that metal by about 8 meV per Sr atom)", "change_of_net_moment_muB": 0.0}, "structure": {"cell": {"a": 4.386, "c": 10.506}, "sites": [["Sr", "2a", 0, 0, 0], ["Ag", "4d", 0, 0.5, 0.25], ["Si", "4e", 0, 0, 0.3891]], "relaxed_in": "r²SCAN", "starting_structure": "a measured one from the Crystallography Open Database"}, "ground_state": {"method": "r²SCAN", "program": "dft", "energy_above_hull_meV_per_atom": 9, "magnetic_order": "none"}, "notes_on_the_results": {"notes": ["Relaxing moves the nearest atoms: 8 Si by 0.02 Å inwards; 8 Ag by 0.05 Å inwards.", "A learned potential (PET-OMat) gave DFT its first guess, and found no other low minimum by pushing the atoms around this vacancy."]}, "run_times": {"this_property": ["The learned potential PET-OMat, relaxations of a supercell with a vacancy (49 atoms, 1 defect position): 35 s on 16 vCPUs (AMD EPYC).", "r²SCAN relaxation in a fixed cell, 2 runs (18 k-points, 4 steps): 26 s (49 atoms) and 28 s (50 atoms) on 16 vCPUs (AMD EPYC).", "r²SCAN single point, 5 runs: from 13 s (49 atoms, 18 k-points) to 1.9 min (49 atoms, 150 k-points) on 16 vCPUs (AMD EPYC), summing to 3.7 min.", "r²SCAN single point (5 atoms, 180 k-points): 11 s on 4 vCPUs (AMD EPYC).", "Together these used 84 vCPU-minutes.", "Its runs, timed or not, include those on the perfect crystal, but not any shared ones behind its element's energy."]}}